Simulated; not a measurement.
{"formula": "PoO2", "space_group": "Fm-3m", "property": "point defect", "of": {"defect": "interstitial O"}, "method": {"name": "r²SCAN supercell at one k-point, searched from several starting structures in PBEsol, relaxed in VASP, given its energies by single points in our DFT code, corrected for its size, and set against HSE06's band edges", "program": "VASP 6.6.1 for the supercells' structures, with our DFT code for their energies, our DFT code for the band edges and the permittivity, and pydefect 0.10.1 for the correction", "known_error": "This sort of defect wasn't checked systematically, but donors' levels deeper than 0.1 eV were 0.4 eV from measured ones on average, and anion vacancies' 0.6 eV; formation energies were 0.5 eV off for Schottky and Frenkel pairs, nearly all in halides, and a like calculation of neutral oxygen vacancies was 0.8 eV off. All those tests but the oxygen vacancies' had VASP's energies for the supercells, and not our DFT code's. The cells weren't relaxed again in our DFT code, which would usually change the energies only slightly."}, "notes": ["Charges from +4 to −2 were calculated, in a supercell of 60 atoms whose images lie 10.2 Å apart. There, at one mean-value k-point, away from Γ, VASP relaxed 20 defect structures with PBEsol, and then, with r²SCAN, the best at each charge that the defect held. A relaxation stops, often at its first step in the second functional, once it is predicted to gain under 4 meV more in the first or 8 meV in the second, and that gain is counted. One that runs out of steps may have up to 50 meV left. The size correction (after Kumagai and Oba) uses a static permittivity of over 200.", "Each charge's spin was chosen at a k-point that splits degenerate levels, and in PBEsol unless another came close there, so a higher one may be the true one. Only the nearest neighbours are listed, so longer bonds may be left out. In such a compound of Po, HSE06's gap may be too wide as well as too narrow, and the levels' depths err with it. The edges' error also passes into the formation energies of charged states, and of those with a shallow or localised carrier.", "The remaining notes are on the crystal's structure and ground state.", "A real form can lie above another if it is made at high pressure or temperature. DFT can also misrank two forms, as r²SCAN puts rutile above anatase, and hcp Co above bcc.", "Nearly all the compounds of Po from which the hull is built are copies of like elements' compounds, so a missing competing phase is likelier than usual.", "Without spin–orbit coupling, the gap in r²SCAN of a compound of Pb, Bi or Po can be far wider than the real one, as it is in PbTe and Bi₂Te₃.", "With spin–orbit coupling a gap in r²SCAN is usually too narrow, so it needn't be nearer the real one than the gap without."], "caution": "Some of these results are doubtful; see the notes after them.", "values": {"host_band_gap_eV": 2.58, "stable_charges": [4, -2], "further_charges_may_be_stable": true, "transition_levels": [{"charges": "+4/-2", "above_valence_band_eV": 0.73, "below_conduction_band_eV": 1.85}], "formation_energy_with_fermi_level_at_valence_band_top_eV": {"+4": -0.67, "+3": 0.17, "+2": 0.85, "0": 2.31, "-1": 3.37, "-2": 3.71}, "formation_energy_with_fermi_level_in_mid_gap_eV": 1.12, "growth_for_these_energies": {"favours_the_defect": "most", "chemical_potentials_from_elements_at_0_K_eV": {"O": -1.1}, "in_equilibrium_with": ["O₂ gas at 1000 K and 1 bar"]}, "opposite_growth": {"chemical_potentials_from_elements_at_0_K_eV": {"O": -1.52}, "in_equilibrium_with": ["elemental Po"], "adds_to_formation_energy_eV": 0.43}}, "structure": {"cell": {"a": 5.453}, "sites": [["Po", "4a", 0, 0, 0], ["O", "8c", 0.25, 0.25, 0.25]], "relaxed_in": "r²SCAN", "starting_structure": "a measured one from the Crystallography Open Database"}, "ground_state": {"method": "r²SCAN", "program": "our DFT code", "energy_above_hull_meV_per_atom": 73, "magnetic_order": "none"}, "notes_on_the_results": {"notes": ["Aligned by the mean electrostatic potential, HSE06's valence-band top lies 0.51 eV below r²SCAN's, and its conduction-band bottom 0.13 eV above r²SCAN's, whose gap is 1.94 eV with the supercell's settings. These values leave out spin–orbit coupling, which narrows the ground state's gap by 0.62 eV. Unless it is said below, a deep level stays put while those edges move, so its depth changes by that edge's shift.", "The formation energies and levels are from single points in our DFT code with r²SCAN, at the same k-point, on the structures that VASP relaxed: the perfect cell's and the defect's at charges of +4, +3, +2, +1, 0, −1 and −2, and also as the trapped hole distorts it. The elements' energies are our DFT code's too, as the chemical potentials are. The structures, the spins, the orbitals that decide which states count and the relaxation that follows a capture are VASP's. So are r²SCAN's own gap and band edges above.", "The level (+4/−2) takes more than one electron at once (negative U), and there the charge +3 lies 0.11 eV higher, +2 lies 0.06 eV higher, +1 lies 0.14 eV higher, 0 lies 0.06 eV higher and −1 lies 0.39 eV higher.", "At a charge of −2, it has 3 Po at 2.18 to 2.35 Å and 7 O at 2.35 to 2.60 Å. At a charge of +4, it has 1 O at 1.38 Å, and one O atom has moved 1.0 Å away from it.", "At a charge of 0 it or the atoms near it can rearrange, but the best such structure that was found misses being stable by 0.06 eV where it comes nearest: it has 1 O at 1.43 Å, and 2 O atoms have moved 0.6 to 0.8 Å away from it.", "From its element at 0 K, whatever else that would form, it costs 1.10 eV less.", "At a charge of +4 the defect can capture an electron from the conduction-band bottom, which frees 1.74 eV. Its luminescence isn't settled, since its level (+4/+3) turns on whether one of its orbitals moves with a band edge, which is in doubt, so these numbers are only for information. The atoms then move, by 4.7 amu^½ Å in mass-weighted distance, and give 0.42 eV to phonons, so the emission peaks at 1.32 eV. Of that relaxation, 0.04 eV is the correction for the cell's size, mostly for the ions' polarisation beyond it. The motion and its forces are only those within the cell. By the forces that set off that motion, the phonons' mean energy is 47 meV, and so the Huang–Rhys factor is 9.1. That makes the band 0.33 eV wide at half its height in the cold, and 0.39 eV at 300 K. The two states' parabolas cross 1.0 eV up, which is the classical barrier to capture without light. Any error in HSE06's gap passes into these energies. This capture is at the level (+4/+3), 0.84 eV above the valence-band top and 1.74 eV below the conduction-band bottom. That isn't among the levels above, since the state at a charge of +3 misses being stable by 0.11 eV where it comes nearest. In that state, with one unpaired electron and 40% of the atoms' spin on two O, it has 1 O at 1.36 Å, and one O atom has moved 1.0 Å away from it.", "These numbers aren't settled, and are only for information. With the Fermi level at the valence-band top, the formation energy came out at 1.66 eV at a charge of +1.", "O₂ is taken as no richer than at 1000 K and 1 bar, and all else is at 0 K. With the Fermi level less than 0.17 eV above the valence-band top, or less than 0.73 eV below the conduction-band bottom, its energy is below zero, so it would form until it had pushed the Fermi level back.", "The remaining notes are on the crystal's structure and ground state.", "Its volume ends 9% smaller than in the measured structure from which it began, which is beyond the usual error.", "The crystal lies 73 meV per atom above another structure of this formula, one built by analogy with a form of TeO₂, in space group Pbca."]}, "run_times": {"this_property": ["Our DFT code, r²SCAN single point, 10 runs: from 2 s (3 atoms, 6×6×6 k-mesh) to 1.9 min (61 atoms, 1 k-point, spin-polarised, charged cell) on 4 vCPUs, summing to 11 min.", "Our DFT code, HSE06 single point with band energies (3 atoms, 6×6×6 k-mesh, bands at 2 k-points): 9 s on 16 vCPUs (AMD EPYC).", "Our DFT code, r²SCAN single point with band energies, 2 runs (3 atoms, 432 k-points): 2 s (bands at 4 k-points) and 3 s (bands at 30 k-points) on 4 vCPUs.", "Our DFT code, r²SCAN DFPT Γ-point phonons, permittivity and Born charges with their ground state (3 atoms, 6×6×6 k-mesh, 6×6×6 k-mesh for the field's response in a reduced basis, 10×10×10 k-mesh for the sum of the electric susceptibility): 22 s on 4 vCPUs (Intel Xeon 6975P-C).", "Our DFT code, r²SCAN DFPT Γ-point phonons with their ground state (3 atoms, 1,024 k-points): 1.9 min on 4 vCPUs (AMD EPYC 7R43).", "pydefect, finite-size charge corrections, 34 runs: 1 to 3 s each on 4 vCPUs, summing to 70 s.", "Its runs, timed or not, include those on the perfect crystal, and any on an element, but not those behind its hull of competing phases."]}}